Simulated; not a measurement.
{"formula": "Zr3GeO8", "space_group": "I-42m", "property": "lattice thermal conductivity", "of": {"temperature_K": 300}, "method": {"name": "the phonons' Boltzmann equation with three-phonon, four-phonon and isotope scattering, and wave-like tunnelling between branches, on forces from r²SCAN", "program": "The DFT code, phono3py 4.13 and FourPhonon 1.3, with our own scripts for the force constants", "known_error": "In our test of r²SCAN near 300 K on 44 crystals that are bonded in three dimensions, it lay typically 13% above single crystals' measured values and 50% above polycrystals', and one in ten was off by a factor of 2."}, "notes": ["The conductivity is a mean over directions, for the perfect lattice as it is at 0 K, whether or not that survives to this temperature.", "The force constants were fitted to the forces in 118 randomly displaced supercells, with Born charges found by perturbation theory with r²SCAN.", "The strongest bonds set the cubic forces' share, which says little of a loosely held atom.", "The carriers' medians are weighted by the heat that each mode carries, and that of the free path needn't be the product of the other two. These medians follow whichever modes still carry the heat, so more scattering can raise them.", "Branches are counted from the lowest at each wavevector.", "The phonons' mesh has 810 wavevectors, and a listed mode's share of the heat is that of all its equivalent wavevectors together. The modes nearest Γ also stand for the longer waves that the mesh misses, so their shares, and those of the lowest frequencies, depend on the mesh.", "Tunnelling between branches is in the conductivity, and is left out of the shares of the heat and of the medians. Tunnelling isn't calculated again for any figure in grains, with one isotope or without four-phonon scattering.", "The grains' walls are taken to scatter every phonon.", "Wavevectors q are in the reciprocal axes of the conventional cell.", "The remaining notes are on the crystal's structure and ground state.", "The gap in r²SCAN is typically 20 to 30% too narrow, by our tests."], "values": {"conductivity_W_per_m_K": 4.6, "conductivity_by_axis_W_per_m_K": {"a": 4.9, "b": 4.9, "c": 4.0}, "isotopically_pure_conductivity_W_per_m_K": 4.6, "conductivity_in_100_nm_grains_W_per_m_K": 3.8, "lattice_thermal_diffusivity_mm2_per_s": 1.7, "isochoric_heat_capacity_MJ_per_m3_K": 2.77, "heat_carriers": {"median_free_path_nm": 10, "median_speed_km_per_s": 3.6, "median_lifetime_ps": 2.7, "percent_of_heat_capacity_that_carries_half_the_heat": 1.5}, "frequency_below_which_heat_is_carried_cm-1": {"50%": 87, "90%": 291}, "percent_of_heat_by_frequency_cm-1": {"0 to 50": 21, "50 to 100": 38, "100 to 150": 16, "150 to 200": 9, "200 to 250": 4, "250 to 300": 3, "300 to 350": 3, "350 to 400": 1, "400 to 450": 2, "over 450": 4}, "percent_of_heat_by_branch": {"1": 19, "2": 31, "3": 20, "4": 4, "5": 4, "6": 4, "7 to 36": 19}, "modes_that_carry_the_most_heat": [{"branch": 3, "at": "q = (1/9, 0, 0)", "equivalent_wavevectors": 4, "frequency_cm-1": 59, "speed_km_per_s": 7.7, "lifetime_ps": 11, "percent_of_heat": 4.9}, {"branch": 2, "at": "q = (1/9, 0, 1/5)", "equivalent_wavevectors": 8, "frequency_cm-1": 43, "speed_km_per_s": 4.7, "lifetime_ps": 18, "percent_of_heat": 4.7}, {"branch": 3, "at": "q = (0, 0, 1/5)", "equivalent_wavevectors": 2, "frequency_cm-1": 47, "speed_km_per_s": 7.4, "lifetime_ps": 20, "percent_of_heat": 3.3}, {"branch": 2, "at": "q = (1/9, 1/9, 1/5)", "equivalent_wavevectors": 8, "frequency_cm-1": 50, "speed_km_per_s": 4.8, "lifetime_ps": 12, "percent_of_heat": 3.1}, {"branch": 2, "at": "q = (1/9, 0, 0)", "equivalent_wavevectors": 4, "frequency_cm-1": 30, "speed_km_per_s": 3.9, "lifetime_ps": 21, "percent_of_heat": 2.6}, {"branch": 3, "at": "q = (1/9, 1/9, 1/5)", "equivalent_wavevectors": 8, "frequency_cm-1": 87, "speed_km_per_s": 6.7, "lifetime_ps": 4.8, "percent_of_heat": 2.4}, {"branch": 3, "at": "q = (1/9, 0, 1/5)", "equivalent_wavevectors": 8, "frequency_cm-1": 63, "speed_km_per_s": 6.5, "lifetime_ps": 4.6, "percent_of_heat": 2.4}, {"branch": 3, "at": "q = (1/9, 1/9, 0)", "equivalent_wavevectors": 4, "frequency_cm-1": 82, "speed_km_per_s": 7.2, "lifetime_ps": 6.8, "percent_of_heat": 2.3}], "heat_capacity_weighted_anharmonic_linewidth_percent_of_frequency": 2.3, "cubic_forces_at_classical_thermal_displacements_percent_of_harmonic": 13, "four_phonon_percent_of_heat_carrying_phonons_scattering": 8, "tunnelling_percent_of_conductivity": 11}, "structure": {"cell": {"a": 5.015, "c": 10.493}, "sites": [["Zr", "2a", 0, 0, 0], ["Zr", "4d", 0, 0.5, 0.25], ["Ge", "2b", 0, 0, 0.5], ["O", "8i", 0.1961, 0.1961, 0.1598], ["O", "8i", 0.2132, 0.2132, 0.4113]], "relaxed_in": "r²SCAN", "starting_structure": "a measured one from the Crystallography Open Database"}, "ground_state": {"method": "r²SCAN", "program": "dft", "energy_above_hull_meV_per_atom": 2, "magnetic_order": "none"}, "notes_on_the_results": {"notes": ["The conductivity would be 8% higher without four-phonon scattering, and 3% lower in the relaxation-time approximation.", "Our own correction for the longest sound waves, which phono3py's mesh samples poorly, gives 10% of the conductivity.", "A separate calculation of its harmonic spectrum, by frozen waves, found no imaginary mode at its own wavevectors."]}, "run_times": {"this_property": ["Drawing of randomly displaced supercells: 1 s on 4 vCPUs (Intel Xeon).", "r²SCAN single point, 38 runs: from 7 s to 45 s (both of those: 60 atoms, 2×2×2 k-mesh) on 16 vCPUs, summing to 10 min.", "r²SCAN single point, 84 runs: from 13 s (36 atoms, 2×2×2 k-mesh) to 71 s (60 atoms, 6 k-points) on 4 vCPUs, summing to 46 min.", "r²SCAN DFPT permittivity and Born charges with their ground state (12 atoms, 75 k-points, 144-point k-mesh for the field's response in a reduced basis): 5.8 min on 4 vCPUs (AMD EPYC).", "phono3py and FourPhonon, phonon Boltzmann transport with three-phonon scattering and randomly sampled four-phonon processes, after a fit of force constants to given forces (12 atoms, 810 three-phonon q-points): 3.6 min on 16 vCPUs (Intel Xeon).", "Together these used 7.1 vCPU-hours."]}}